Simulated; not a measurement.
{"formula": "Sr6Au2P", "space_group": "Pnnm", "property": "Bader charges", "method": {"name": "r²SCAN, with Bader's analysis of the density", "program": "our DFT code", "known_error": "In our tests on over 100 crystals, our DFT code's and VASP's mean charges of an element differed by 0.01 e in the median, and by about 0.3 e at most, in perchlorates, where our DFT code's match a calculation with all the electrons."}, "notes": ["A Bader charge is not an oxidation state: in a salt it's usually smaller, and in an alloy it also counts how the atoms share the space.", "Our own script averages the atoms' charges, and gives any maximum of the density on a bond between two like atoms of a non-metal or metalloid to those atoms.", "Electrons between the atoms, as in an electride, count as an atom's unless the density has a maximum there.", "The values leave out spin–orbit coupling."], "values": {"mean_charges_e": {"Sr": 1.13, "Au": -2.3, "P": -2.19}, "mean_basin_volumes_Å3": {"Sr": 32.3, "Au": 65.8, "P": 47.4}}, "structure": {"cell": {"a": 7.281, "b": 7.773, "c": 13.169}, "sites": [["Sr", "4g", 0.2289, 0.1735, 0], ["Sr", "8h", 0.233, 0.6633, 0.162], ["Au", "4e", 0, 0, 0.1776], ["P", "2c", 0, 0.5, 0]], "relaxed_in": "r²SCAN", "starting_structure": "a calculated one from the Alexandria database"}, "ground_state": {"method": "r²SCAN", "program": "our DFT code", "energy_above_hull_meV_per_atom": 60, "magnetic_order": "none"}, "run_times": {"this_property": ["Our DFT code, r²SCAN single point with Bader charges (18 atoms, 120 k-points): 42 s on 16 vCPUs (Intel Xeon)."]}}